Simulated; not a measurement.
{"formula": "BaZrO3", "space_group": "Pm-3m", "property": "point defect", "of": {"defect": "K on Ba's site"}, "method": {"name": "DD-RSH-CAM supercell at one k-point, with the atoms held where r²SCAN left them after a search in PBEsol, and corrected for its size", "program": "VASP 6.6.1, with our DFT code for the band gap and the permittivities, and pydefect 0.10.1 for the correction", "known_error": "Four deep acceptors' levels were 0.4 to 1.2 eV deeper than measured."}, "notes": ["Charges from +1 to −1 were calculated, in a supercell of 60 atoms whose images lie 10.3 Å apart. There, at one mean-value k-point, away from Γ, VASP relaxed seven defect structures with PBEsol, and then, with r²SCAN, the best at each charge that the defect held. A relaxation stops, often at its first step in the second functional, once it is predicted to gain under 4 meV more in the first or 8 meV in the second, and that gain is counted. One that runs out of steps may have up to 50 meV left. The size correction (after Kumagai and Oba) uses a static permittivity of 54.", "VASP then ran DD-RSH-CAM on three of the defect's structures and on the perfect cell, with the atoms held. Those are the states that were stable in r²SCAN or might become so, and the hybrid hasn't tested any other charge. The valence-band top is the perfect cell's highest level, moved by r²SCAN's step from its k-point to the true top, and the gap of 5.8 eV is DD-RSH-CAM's by our DFT code. DD-RSH-CAM's share of exact exchange falls from 100% at short range to 22% at long range, which is the inverse of the crystal's electronic permittivity, and is half way between at 0.3 Å. Where a band edge is made of d levels whose shell isn't full, DD-RSH-CAM's gap can be far too wide: by 1 to 3 eV in the monoxides from MnO to NiO (Liu et al., 2020, J. Phys.: Condens. Matter 32, 015502). In our tests it is 0.7 eV too wide in TiO₂, whose shell is empty, and in LiCoO₂, whose cobalt has no moment, it is 6.5 eV where HSE06 gives 4.2.", "This K has no valence electron left to give once the defect's charge is −1, so at +1 the further holes are on the host's atoms, some of which may have formed a new bond. Only the nearest neighbours are listed, so longer bonds may be left out.", "The remaining notes are on the crystal's structure and ground state.", "The gap in r²SCAN is typically 20 to 30% too narrow, by our tests."], "caution": "Some of these results are doubtful; see the notes after them.", "structure": {"cell": {"a": 4.205}, "sites": [["Ba", "1a", 0, 0, 0], ["Zr", "1b", 0.5, 0.5, 0.5], ["O", "3c", 0, 0.5, 0.5]], "relaxed_in": "r²SCAN", "starting_structure": "a measured one from the Crystallography Open Database"}, "values": {"host_band_gap_eV": 5.82, "stable_charges": null, "transition_levels": [{"charges": "+1/0", "above_valence_band_eV": null, "below_conduction_band_eV": null}, {"charges": "0/-1", "above_valence_band_eV": null, "below_conduction_band_eV": null}]}, "ground_state": {"method": "r²SCAN", "program": "our DFT code", "energy_above_hull_meV_per_atom": 0, "magnetic_order": "none"}, "notes_on_the_results": {"notes": ["The study in r²SCAN has these doubts. A hole traps itself beside it by 0.45 eV, and in the perfect crystal by 0.35 eV, so the defect hardly binds it, and the energy and levels at a charge of 0 aren't counted. The hybrid ran only on its structures, so a level beside a charge of 0 isn't settled here either.", "As the Fermi level rises through the gap, the defect's charge seems to go from +1 to 0, then −1. (+1/0) isn't settled, and came out 0.82 eV above the valence-band top and 4.99 eV below the conduction-band bottom. (0/−1) isn't settled, and came out 1.11 eV above the valence-band top and 4.70 eV below the conduction-band bottom.", "Counting from the valence-band top, the study from r²SCAN's energies, in HSE06's gap of 4.7 eV, has (0/−1) at 0.45 eV. That puts (0/−1) 4.24 eV below HSE06's conduction-band bottom. That study's energy at a charge of 0 isn't plain r²SCAN's, whose self-interaction tends to spread a carrier. The trapped hole's energy is taken from its orbital, as calculated in the same structure without that carrier. Not all of that study's levels are settled.", "At a charge of −1, it has 12 O at 3.03 Å and 8 Zr at 3.62 Å, where Ba had 12 O at 2.97 Å and 8 Zr at 3.64 Å. At a charge of 0, with one unpaired electron and 72% of the atoms' spin on one O, it has 12 O at 2.96 to 3.07 Å and 4 Zr at 3.60 Å, where Ba had 12 O at 2.97 Å and 4 Zr at 3.64 Å. At a charge of +1, it has 12 O at 2.64 to 3.22 Å, where Ba had 12 O at 2.97 Å, and 2 O atoms have moved 0.7 to 0.8 Å off their sites.", "At a charge of +1, DD-RSH-CAM leaves a force of 1.1 eV/Å, net of any in the perfect cell, on an atom, so that state might gain up to some tenths of an eV by relaxing. With self-interaction taken out, the study in r²SCAN traps a hole 0.45 eV from the valence-band top, at a charge of 0. Methods can differ by half an eV or more on such a carrier, even on one structure.", "No starting structure put a second hole into the first one's distortion, so a state with two may lie lower than any here, which would deepen its level or add one."]}, "run_times": {"this_property": ["Our DFT code, r²SCAN DFPT permittivity and Born charges with their ground state (5 atoms, 128 k-points, 128-point k-mesh for the density and further k-points of its own for the field's response): 9 s on 4 vCPUs (Intel Xeon).", "Our DFT code, RPA@r²SCAN dielectric matrix at one q-point with its ground state (5 atoms, 2×2×2 k-mesh, 667 empty bands, 150 eV screening cutoff): 4 s on 4 vCPUs (AMD EPYC).", "Our DFT code, DD-RSH-CAM single point (5 atoms, 5×5×5 k-mesh): 9 s on 16 vCPUs (AMD EPYC).", "Our DFT code, DD-RSH-CAM's screened stand-in single point with band energies (5 atoms, 5×5×5 k-mesh, bands at 1 k-point): 11 s on 16 vCPUs (AMD EPYC).", "Our DFT code, r²SCAN single point (5 atoms, 128 k-points): 2 s on 4 vCPUs (AMD EPYC).", "Our DFT code, HSE06 single point with band energies (5 atoms, 5×5×5 k-mesh, bands at 1 k-point): 8 s on 16 vCPUs (AMD EPYC).", "Our DFT code, r²SCAN single point with band energies (5 atoms, 256 k-points, bands at 4 k-points): 4 s on 4 vCPUs (AMD EPYC).", "Our DFT code, r²SCAN DFPT Γ-point phonons, permittivity and Born charges with their ground state (5 atoms, 128 k-points, 128-point k-mesh for the density and further k-points of its own for the field's response): 17 s on 4 vCPUs (AMD EPYC).", "pydefect, finite-size charge corrections, 12 runs: 2 to 4 s each on 4 vCPUs (AMD EPYC), summing to 31 s.", "Its runs, timed or not, include those on the perfect crystal, and the semilocal search for the defect's structures."]}}